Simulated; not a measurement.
{"formula": "LaY2HfN4", "space_group": "P2/m", "property": "electric field gradients and quadrupole couplings", "method": {"name": "r²SCAN", "program": "dft", "known_error": "In our tests on 74 crystals, 83 quadrupole couplings of various elements lay typically 10% from the measured ones, and within 25% four times in five, though small ones can be far off."}, "notes": ["The gradients are for atoms at rest. Vzz is the tensor's principal value of largest size. A coupling is the size of eQVzz/h, for the isotope's tabulated quadrupole moment Q (Stone, IAEA, INDC(NDS)-0833, 2021). A site's number counts its element's sites in the structure's order.", "Spin–orbit coupling is left out, which can move the gradients at and beside Hf. In our tests it moved some heavy elements' by next to nothing, and Bi's in Bi₂Se₃ by over half."], "caution": "Some of these results are doubtful; see the notes after them.", "structure": {"cell": {"a": 5.947, "b": 3.44, "c": 6.065, "beta": 109.26}, "sites": [["La", "1a", 0, 0, 0], ["Y", "1e", 0.5, 0.5, 0], ["Y", "1g", 0.5, 0, 0.5], ["Hf", "1f", 0, 0.5, 0.5], ["N", "2m", 0.2376, 0, 0.7267], ["N", "2n", 0.2463, 0.5, 0.2788]], "relaxed_in": "r²SCAN", "starting_structure": "a calculated one from the Alexandria database"}, "values": {"sites": {"La": {"Vzz_1e21_V_per_m2": -14.3, "asymmetry": 0.15, "isotope": "139La", "quadrupole_coupling_size_MHz": 71.2, "highest_NQR_line_MHz": 15.2}, "Y1": {"Vzz_1e21_V_per_m2": 3.73, "asymmetry": 0.94}, "Y2": {"Vzz_1e21_V_per_m2": 3.77, "asymmetry": 0.11}, "Hf": {"Vzz_1e21_V_per_m2": -12.7, "asymmetry": 0.31, "isotope": "177Hf", "quadrupole_coupling_size_MHz": 1032, "highest_NQR_line_MHz": 219}, "N1": {"Vzz_1e21_V_per_m2": -2.46, "asymmetry": 0.05, "Vzz_axis": "along its bonds to La and Y", "isotope": "14N", "quadrupole_coupling_size_MHz": 1.22, "highest_NQR_line_MHz": 0.926}, "N2": {"Vzz_1e21_V_per_m2": 2.26, "asymmetry": 0.07, "Vzz_axis": "towards a neighbouring Hf", "isotope": "14N", "quadrupole_coupling_size_MHz": 1.12, "highest_NQR_line_MHz": 0.856}}}, "ground_state": {"method": "r²SCAN", "program": "dft", "energy_above_hull_meV_per_atom": 104, "magnetic_order": "none"}, "notes_on_the_results": {"notes": ["By Löwdin's projections, N1's p orbital along the axis of Vzz holds 1.44 electrons, and the two across it 1.40 each on average; N2's p orbital along the axis of Vzz holds 1.38 electrons, and the two across it 1.42 each on average. These counts move charge from anions to cations, so they compare only between sites with like neighbours, and to about 0.03 electron. In our tests an imbalance of under 0.2 electron followed the gradient poorly.", "At La, Y1, Y2 and Hf, a coarser mesh of k-points may change the gradient by up to a quarter, or by 0.04 × 10²¹ V/m² where it is small.", "Where the asymmetry is near 1, Vzz's sign and axis say little."]}, "run_times": {"this_property": ["r²SCAN single point with electric field gradients, 2 runs (8 atoms): 28 s (1,620 k-points) and 41 s (3,192 k-points) on 16 vCPUs (Intel Xeon).", "r²SCAN single point (8 atoms, 686 k-points): 18 s on 16 vCPUs (Intel Xeon).", "Together these used 23 vCPU-minutes."]}}